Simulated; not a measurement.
{"formula": "YMoO4", "space_group": "C2/c", "property": "effective masses", "method": {"name": "r²SCAN+U without spin–orbit coupling or phonons, as the bare bands' conductivity masses, averaged over each edge's carriers at 300 K", "program": "The DFT code and BoltzTraP2 26.3.1"}, "notes": ["A carrier's mass is the harmonic mean over directions.", "The distance to the next band is the least at one k-point, among the states within 0.1 eV of the edge.", "The masses are averaged over magnetic domains.", "The moments are held in their order, which a real crystal may have lost at 300 K. Another order, even of nearly the same energy, can halve or double a heavy mass.", "These masses can depend strongly on the U, and with the same U two codes differed by a quarter in one of our tests. Real carriers in such a crystal may hop as small polarons, which are left out.", "The remaining notes are on the crystal's structure and ground state.", "The gap in r²SCAN+U may be too narrow, but a U on Mo or W can also open a gap in a crystal that is really a metal.", "r²SCAN+U can choose the wrong magnetic order, or give one to a crystal that really has none.", "A U can give moments to a compound with one d electron that really has none, as it does the metal SrVO₃, and VO₂, whose ions really pair."], "caution": "Some of these results are doubtful; see the notes after them.", "values": {"electron_mass_mₑ": 1.3, "electron_masses_by_direction_mₑ": {"at 18° from the normal to the ab plane": 0.86, "along b": 1.4, "at 18° from a": 2.3}, "electron_density_of_states_mass_mₑ": 1.3, "effective_density_of_conduction_states_at_300_K_per_cm3": 3.9e+19, "distance_to_the_next_conduction_band_of_its_spin_eV": 0.83, "hole_mass_mₑ": 12, "hole_masses_by_direction_mₑ": {"at 4° from the normal to the bc plane": 6.8, "along b": 19, "at 4° from c": 22}, "hole_density_of_states_mass_mₑ": 12, "effective_density_of_valence_states_at_300_K_per_cm3": 1.1e+21, "distance_to_the_next_valence_band_of_its_spin_eV": 0.11}, "structure": {"cell": {"a": 6.959, "b": 10.999, "c": 5.062, "beta": 131}, "sites": [["Y", "4e", 0, 0.1317, 0.25], ["Mo", "4e", 0, 0.6005, 0.25], ["O", "8f", 0.1472, 0.2936, 0.6431], ["O", "8f", 0.2421, 0.4663, 0.2065]], "relaxed_in": "r²SCAN+U (U = 2.7 eV on Mo)", "starting_structure": "a calculated one from the Alexandria database"}, "ground_state": {"method": "r²SCAN+U", "program": "dft", "energy_above_hull_meV_per_atom": 0, "magnetic_order": "antiferromagnetic"}, "notes_on_the_results": {"notes": ["The magnetic cell is twice as large as the crystal's primitive cell. That folds the bands, so the next band can be the same one, brought from another wavevector.", "The remaining notes are on the crystal's structure and ground state.", "A U works against bonds between atoms of Mo or W, and favours moments in their place: in our tests with r²SCAN, it removed the pairs of MoO₂'s measured structure, and took the real La₂Mo₂O₇ from 9 to 67 meV per atom above the hull. Here such atoms have moments and lie near enough to bond, so those moments, the structure and any gap may be false, and the crystal may seem more stable than it is."], "on_the_method": {"known_error": "We have no test on magnets or on bands as narrow as its holes', whose masses depend strongly on the functional and the U, and whose real carriers often hop as small polarons."}}, "run_times": {"this_property": ["r²SCAN+U single point with band energies, 6 runs (24 atoms, 144 k-points, spin-polarised): from 46 s (bands at 1 k-point) to 3.0 min (bands at 320 k-points) on 16 vCPUs, summing to 10 min.", "BoltzTraP2, band interpolation and Boltzmann transport (24 atoms, 6 bands, 564 irreducible k-points): 9 s on 4 vCPUs (AMD EPYC).", "Together these used 2.8 vCPU-hours."]}}